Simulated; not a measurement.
{"property": "formation energy and charge levels of a defect in a 2D semiconductor or insulator", "host": "monolayer WSe₂ (2H) under 4% biaxial tension", "formula": "WSe2", "defect": "Hf on a site of W", "symbol": "Hf_W", "series": ["Atoms on a site of W, in monolayer WSe₂ under 4% biaxial tension, with what is put in changing", "Hf_W in monolayer WSe₂, with the biaxial strain changing"], "method": "Plane-wave PAW DFT in our DFT code, on a free-standing monolayer that repeats only in its plane, with no symmetry and no vibrations. r²SCAN+rVV10 made 58 rough relaxations in a cell of 48 sites at one k-point, from different sites, remade bonds, random moves and net spins, and from the lowest neutral shapes among 120 relaxations in a learned potential. The search had no starts from the learned potential PET-MAD. In 3,051 other cases its starts gave a neutral form over 0.1 eV (4% of a typical gap) below the other first starts' in 1.0%, and such a form of another defect in 2.4%. That test covered only neutral states. r²SCAN+rVV10 relaxed the lowest few at each charge in the main cell of 108 sites at Γ, and HSE06, which has no dispersion here, relaxed the lowest few of those, and each charge's shape at the next. r²SCAN+rVV10 also tried HSE06's lowest. rev-vdW-DF2 relaxed only r²SCAN+rVV10's lowest, or failing that HSE06's. Each of these three functionals has its own lattice, which is strained and held. Forces were brought under 0.025 eV/Å. The charges from −2 to +2 were tried. The screened hybrid is a single point on HSE06's structure. It is r²SCAN with a share of exact exchange that follows the sheet's calculated screening, from 6% at short range to 100% at long range. Spin–orbit coupling is only in the values that name it, which are single points with any moment along the normal. Each listed charge's lowest state in the main cell was tested by our DFT code's search for lower electronic states. A charged cell is corrected to a lone defect by our own form of the dielectric-slab correction (after Komsa and others, Phys. Rev. X 4, 031044), with r²SCAN+rVV10's static polarisabilities and the far atoms' potentials.", "lab_check_and_known_error": "This kind missed its lab check for levels, sites and ionisation energies, and passed it for the type of doping. The levels were measured by tunnelling in Mo and W dichalcogenides on substrates, while these sheets are free, and are themselves uncertain by 0.1 to 0.35 eV. With spin–orbit shifts added, HSE06's one-electron levels missed 21 measured depths by 0.30 eV on average (14% of the gap, against a mark of 10%), mostly by being shallower, and ordered 87% of clearly different pairs rightly. Its charge transition levels missed 12 by 0.29 eV (15%), the screened hybrid's by 0.27 (14%), and both ordered only 55% rightly. HSE06 had the measured type of doping in 24 of 26 cases, and the site, shape or spin in 10 of 14, some of them measured on thicker crystals, and two hosts' ionisation energies missed by 3% on average. Before doubtful measurements were set aside those were 25 of 29, 10 of 15 and, for three hosts, 6%. No formation energy was checked against a measurement. In r²SCAN+rVV10, and mostly in Mo and W dichalcogenides, a cell about twice as large moved formation energies and levels by 0.02 eV on average (under 1% of the mean energy or gap), though a shallow carrier's can move by 0.2. In that functional VASP repeated 49 formation energies to 0.02 eV on average (0.7% of their mean size), and 99 levels to under 0.01 eV (0.3% of the gap). In 59 cases from across this kind, a search with three times the starts found an HSE06 state that was over 0.1 eV lower (4% of a typical gap) at 10 of 195 charges, by up to 0.85 eV, though at none in a Mo or W dichalcogenide.", "definitions": "A defect counts as named while its guests stay near their sites and no other atom leaves its own by most of a bond. Other defects of the same atoms, such as swaps, weren't searched in full. Charge transition levels are thermodynamic, between the lowest shapes and spins found at each charge, and include the weakly screened energy of charging a sheet in vacuum. Of the band gaps, only the screened hybrid's and G₀W₀'s have that energy too, so a level just beyond another method's edge (a negative depth) can be inside a free sheet's gap. The screened hybrid's depths can be a few tenths of an eV too large, as its gap is mostly wider than G₀W₀'s and lacks spin–orbit coupling. A substrate or a dielectric would narrow the gap, and make donors and acceptors shallower. A carrier spreads over the cell if its mean weight on the outer half of the atoms is over 60% of that on all. A charge that is only such a carrier isn't counted, and a method that doesn't hold a charge has no value for its levels. A defect that is positive at mid-gap acts as a donor, and one that is negative as an acceptor, while a neutral one may still be a deep trap. There two charges are given where a level lies within 0.1 eV, and a neutral defect's spread carrier counts as given up. The screening length is 2π times the in-plane polarisability. One-electron levels are Kohn–Sham eigenvalues above that method's valence band, aligned by the far atoms with no charge correction. They're among the ten bands on either side of the last filled one, less those that spread over the cell. Without spin or spin–orbit coupling each holds two electrons. HSE06's solid reservoirs have r²SCAN+rVV10's cells, which are scaled to its own minimum unless they hold layers, chains or molecules. In a limit that is rich in one of the host's elements, the monolayer sets the other's, and no further compound is considered. A method in which the monolayer is unstable against its elements has no such limits. Heights count from the bent sheet, and nearest atoms are in Å from the defect's middle, with z along the normal. Moments are Hirshfeld's. A small v is a vacancy.", "notes": ["Hf_W(+1) has another spin within 0.05 eV in HSE06, so its spin is undecided.", "Hf_W(+1) has opposed moments in HSE06, which favours them, so it may be a broken-symmetry stand-in for the true spin state. Its largest moment is 0.4 μB there, and 0.3 in r²SCAN+rVV10.", "Hf_W(0) has another spin within 0.05 eV in HSE06, so its spin is undecided.", "Hf_W(0) has opposed moments in HSE06, which favours them, so it may be a broken-symmetry stand-in for the true spin state. Its largest moment is 0.4 μB there, and 0.2 in r²SCAN+rVV10.", "In HSE06 the level to the charge +2 lies well inside the valence band, and isn't listed.", "In the screened hybrid the charge +1 is stable over less than 0.15 eV, which is within the method's error.", "In the screened hybrid the charge -2 is stable over less than 0.15 eV, which is within the method's error."], "host_values": {"lattice_constants_Å": {"HSE06": [3.419], "r²SCAN+rVV10": [3.431], "rev-vdW-DF2": [3.437]}, "bonds_in_HSE06_Å": {"W–Se": [2.55]}, "band_gap_eV": {"HSE06": 1.49, "screened hybrid": 1.95, "r²SCAN+rVV10": 1.12, "rev-vdW-DF2": 1.09, "r²SCAN+rVV10 with spin–orbit coupling": 0.96}, "valence_band_from_the_vacuum_eV": {"HSE06": -5.59, "screened hybrid": -5.85, "r²SCAN+rVV10": -5.4, "rev-vdW-DF2": -5.42, "r²SCAN+rVV10 with spin–orbit coupling": -5.26}, "static_screening_length_in_r²SCAN+rVV10_Å": 47.7, "formation_energy_eV_per_formula_unit": {"HSE06": -1.8, "r²SCAN+rVV10": -1.48, "rev-vdW-DF2": -1.35}}, "formation_energy_when_neutral_eV": {"from hcp Hf and bcc W": {"HSE06": -1.71, "r²SCAN+rVV10": -1.91, "rev-vdW-DF2": -1.57}, "on the two limits": "They are lower bounds, since a guest's own compounds with the host's elements may form first, which can raise them by several eV.", "W-rich, with Hf from hcp Hf": {"HSE06": -1.71, "r²SCAN+rVV10": -1.91, "rev-vdW-DF2": -1.57}, "Se-rich, with Hf from hcp Hf": {"HSE06": -3.51, "r²SCAN+rVV10": -3.39, "rev-vdW-DF2": -2.92}}, "charge_with_the_Fermi_level_at_mid_gap": {"HSE06": "0 or -1", "screened hybrid": "0 or -1", "r²SCAN+rVV10": "0 or -1", "rev-vdW-DF2": "0 or -1"}, "charges_stable_within_the_gap": {"HSE06": [0, -1], "screened hybrid": [1, 0, -1, -2]}, "charge_transition_levels": [{"transition": "(+1/0)", "from_the_vacuum_eV": {"HSE06": -5.69, "screened hybrid": -5.7, "r²SCAN+rVV10": -5.68, "rev-vdW-DF2": -5.71}, "above_the_valence_band_eV": {"HSE06": -0.1, "screened hybrid": 0.14, "r²SCAN+rVV10": -0.28, "rev-vdW-DF2": -0.28}, "below_the_conduction_band_eV": {"HSE06": 1.58, "screened hybrid": 1.81, "r²SCAN+rVV10": 1.4, "rev-vdW-DF2": 1.38}}, {"transition": "(0/-1)", "from_the_vacuum_eV": {"HSE06": -4.85, "screened hybrid": -4.88, "r²SCAN+rVV10": -4.86, "rev-vdW-DF2": -4.87, "r²SCAN+rVV10 with spin–orbit coupling": -4.8}, "above_the_valence_band_eV": {"HSE06": 0.74, "screened hybrid": 0.97, "r²SCAN+rVV10": 0.54, "rev-vdW-DF2": 0.55, "r²SCAN+rVV10 with spin–orbit coupling": 0.46}, "below_the_conduction_band_eV": {"HSE06": 0.75, "screened hybrid": 0.98, "r²SCAN+rVV10": 0.57, "rev-vdW-DF2": 0.54, "r²SCAN+rVV10 with spin–orbit coupling": 0.5}}, {"transition": "(-1/-2)", "from_the_vacuum_eV": {"HSE06": -3.99, "screened hybrid": -3.99, "r²SCAN+rVV10": -3.96, "rev-vdW-DF2": -3.99, "r²SCAN+rVV10 with spin–orbit coupling": -3.93}, "above_the_valence_band_eV": {"HSE06": 1.6, "screened hybrid": 1.86, "r²SCAN+rVV10": 1.45, "rev-vdW-DF2": 1.43, "r²SCAN+rVV10 with spin–orbit coupling": 1.33}, "below_the_conduction_band_eV": {"HSE06": -0.11, "screened hybrid": 0.1, "r²SCAN+rVV10": -0.33, "rev-vdW-DF2": -0.34, "r²SCAN+rVV10 with spin–orbit coupling": -0.37}}], "agreement_of_the_methods": "HSE06, r²SCAN+rVV10 and rev-vdW-DF2 agree on the sign of the formation energy from the elements, and span 0.34 eV, or 18% of the largest. HSE06, screened hybrid, r²SCAN+rVV10 and rev-vdW-DF2 agree on its charge at mid-gap, though a level lies close to there. From the vacuum, the 4 functionals' (+1/0) levels span 0.03 eV, or 2% of HSE06's gap. From the vacuum, the 4 functionals' (0/-1) levels span 0.03 eV, or 2% of HSE06's gap. From the vacuum, the 4 functionals' (-1/-2) levels span 0.03 eV, or 2% of HSE06's gap.", "states": [{"charge": 1, "method": "HSE06", "net_spin_μB": 1, "structure": "One Hf lies on a site of W, with 6 Se at 2.67 Å and 6 W at 3.53 Å.", "largest_moments_μB": ["W 0.38", "W 0.38", "W -0.35", "W -0.35", "W 0.31", "W 0.31", "Hf 0.09"], "Bader_charges_e": ["Hf +1.96"], "one_electron_levels_in_the_gap_eV": {"HSE06": ["0.53: up, empty, 59% on W, 31% on Se, 10% on Hf", "0.41: down, empty, 64% on W, 28% on Se, 8% on Hf", "0.67: down, empty, 57% on W, 32% on Se, 11% on Hf"]}, "charge_correction_eV": 0.66, "nearest_atoms": ["Hf 0.00 0.00 0.00", "Se 0.00 2.12 1.63", "Se 1.84 -1.06 1.63", "Se -1.84 -1.06 1.62", "Se 0.00 2.12 -1.63", "Se 1.84 -1.06 -1.63", "Se -1.83 -1.06 -1.63", "W 1.74 3.07 0.00", "W 3.53 -0.03 0.00", "W -1.72 3.08 0.00", "W 1.81 -3.03 0.00", "W -1.80 -3.04 0.00", "W -3.53 -0.04 -0.01"], "next_states_found": [{"higher_by_eV": {"HSE06": 0.04}, "net_spin_μB": 3, "structure": "One Hf lies on a site of W, with 6 Se at 2.67 Å and 6 W at 3.54 Å."}]}, {"charge": 0, "method": "HSE06", "net_spin_μB": 0, "structure": "One Hf lies on a site of W, with 6 Se at 2.66 (×4) and 2.69 (×2) Å and 6 W at 3.46 (×2), 3.52 (×2) and 3.55 (×2) Å.", "largest_moments_μB": ["W 0.39", "W -0.39", "W -0.27", "W 0.27", "W 0.11", "W -0.11"], "Bader_charges_e": ["Hf +1.94"], "one_electron_levels_in_the_gap_eV": {"HSE06": ["0.04: up, filled, 67% on W, 28% on Se, 5% on Hf", "0.66: up, empty, 58% on W, 32% on Se, 11% on Hf", "0.04: down, filled, 67% on W, 28% on Se, 5% on Hf", "0.66: down, empty, 58% on W, 32% on Se, 11% on Hf"], "r²SCAN+rVV10 with spin–orbit coupling": ["0.21 (×2): empty"]}, "nearest_atoms": ["Hf 0.00 0.00 0.00", "Se 0.00 2.14 1.62", "Se 0.00 2.14 -1.62", "Se 1.84 -1.02 -1.63", "Se -1.84 -1.02 -1.63", "Se 1.84 -1.02 1.63", "Se -1.84 -1.02 1.63", "W 1.75 -2.99 0.00", "W -1.74 -2.99 0.00", "W 3.52 -0.01 0.00", "W -3.52 -0.01 0.00", "W -1.73 3.10 0.00", "W 1.73 3.10 0.00"], "next_states_found": [{"higher_by_eV": {"HSE06": 0.04}, "net_spin_μB": 2, "structure": "One Hf lies on a site of W, with 6 Se at 2.66 (×4) and 2.69 (×2) Å and 6 W at 3.45 (×2), 3.52 (×2) and 3.57 (×2) Å."}]}, {"charge": -1, "method": "HSE06", "net_spin_μB": 1, "structure": "One Hf lies on a site of W, with 6 Se at 2.67 Å and 6 W at 3.49 Å.", "largest_moments_μB": ["W 0.17", "W 0.17", "W 0.13", "W 0.13", "Hf 0.11", "W 0.09", "W 0.09"], "Bader_charges_e": ["Hf +1.91"], "one_electron_levels_in_the_gap_eV": {"HSE06": ["0.22: up, filled, 56% on W, 34% on Se, 10% on Hf", "0.20 (×2): down, filled, 66% on W, 28% on Se, 7% on Hf", "0.76: down, empty, 56% on W, 34% on Se, 10% on Hf"], "r²SCAN+rVV10 with spin–orbit coupling": ["0.11: filled", "0.19: filled", "0.35: empty"]}, "charge_correction_eV": 0.69, "nearest_atoms": ["Hf 0.00 0.00 0.00", "Se 1.82 -1.05 1.64", "Se 1.82 -1.05 -1.63", "Se -0.01 2.11 -1.63", "Se -1.83 -1.05 -1.63", "Se -1.84 -1.05 1.63", "Se -0.01 2.11 1.63", "W 1.75 -3.01 0.00", "W 3.49 -0.01 0.00", "W 1.72 3.04 0.00", "W -1.77 -3.01 0.00", "W -3.50 -0.02 0.00", "W -1.73 3.05 0.00"]}, {"charge": -2, "method": "HSE06", "net_spin_μB": 0, "structure": "One Hf lies on a site of W, with 6 Se at 2.66 Å and 6 W at 3.48 Å.", "Bader_charges_e": ["Hf +1.90"], "one_electron_levels_in_the_gap_eV": {"HSE06": ["0.22 (×2): filled, 66% on W, 28% on Se, 6% on Hf", "0.48: filled, 56% on W, 34% on Se, 10% on Hf"], "r²SCAN+rVV10 with spin–orbit coupling": ["0.24 (×2): filled", "0.35 (×2): filled"]}, "charge_correction_eV": 2.79, "nearest_atoms": ["Hf 0.00 0.00 0.00", "Se -1.81 -1.04 -1.65", "Se 0.00 2.09 1.65", "Se 0.00 2.09 -1.65", "Se 1.81 -1.04 1.65", "Se 1.81 -1.04 -1.65", "Se -1.81 -1.04 1.65", "W 3.48 -0.01 0.00", "W -1.74 3.02 0.00", "W 1.75 -3.01 0.00", "W 1.74 3.02 0.00", "W -3.48 -0.01 0.00", "W -1.75 -3.01 0.00"]}], "run_times": ["r²SCAN+rVV10 single point in our DFT code (48 atoms): 34 s on 4 vCPUs (Intel Xeon).", "r²SCAN+rVV10 rough relaxations of the search, up to eight in turn, in our DFT code, 15 runs (48 atoms): 72 to 1,935 s each on 4 vCPUs (AMD EPYC 9755).", "relaxations with a learned potential, and not DFT (48 atoms): 5 s on one shared H100.", "r²SCAN+rVV10 single point in our DFT code, 6 runs (108 atoms): 76 to 400 s each on 16 vCPUs (AMD EPYC 9755, Intel Xeon, Intel Xeon 6975P-C).", "r²SCAN+rVV10 relaxation in our DFT code, 8 runs (108 atoms): 90 to 364 s each on 16 vCPUs (AMD EPYC 9755, Intel Xeon 6975P-C).", "HSE06 single point in our DFT code (108 atoms): 291 s on 16 vCPUs (AMD EPYC 9755).", "HSE06 relaxation in our DFT code, 9 runs (108 atoms): 13 to 27 s each on one H100.", "HSE06 search for a lower electronic state in our DFT code, 5 runs (108 atoms): 52 to 297 s each on one H100.", "screened hybrid single point in our DFT code (108 atoms): 25 s on one H100.", "screened hybrid single point with a search for a lower electronic state in our DFT code, 5 runs (108 atoms): 51 to 149 s each on one H100.", "rev-vdW-DF2 single point in our DFT code (108 atoms): 64 s on 16 vCPUs (Intel Xeon).", "rev-vdW-DF2 relaxation with a search for a lower electronic state in our DFT code, 5 runs (108 atoms): 117 to 425 s each on 16 vCPUs (AMD EPYC 9755).", "r²SCAN+rVV10 search for a lower electronic state in our DFT code, 4 runs (108 atoms): 501 to 767 s each on 16 vCPUs (AMD EPYC 9755).", "r²SCAN+rVV10 spin–orbit single point in our DFT code (108 atoms): 15 s on one H100.", "r²SCAN+rVV10 spin–orbit single point with a search for a lower electronic state in our DFT code, 4 runs (108 atoms): 22 to 86 s each on one H100."]}